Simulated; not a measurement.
{"formula": "Ba2SnSbSe5", "space_group": "Cmc2_1", "property": "orbital make-up of the electronic states", "method": {"name": "r²SCAN+rVV10, with Löwdin's projections of the states", "program": "our DFT code", "known_error": "In our tests on 61 crystals, our DFT code and VASP agreed within 0.05 eV on a centre and 1 point on a share nine times in ten, but another choice of orbitals often changes a share by 10 to 60% of itself, and typically moves a centre by 0.1 eV, or by 0.3 for an early metal's d and 0.7 for a metal's p."}, "notes": ["Our DFT code projects the states on free atoms' orbitals, made orthogonal by Löwdin's method, and our own script averages over energy, so counts and shares are approximate.", "A shell's centre is the mean energy of the middle 80% of its filled states, over all its element's atoms, and its marks are the means around their 10% and 90% points. Its count includes its share of the bonds, so a formally empty shell has one too.", "Energies are from the Fermi level, and states are counted down to −17 eV. A shell may have gaps between its marks, so its centre is a mean and needn't be a level. Weight in a distant band can pull a mark far out, and the centre too.", "Densities of states are of both spins, and are converged to about 5%, except beside narrow peaks and in dips. Those at the Fermi level are averaged over about 0.1 eV, so beside a steep edge they take in its tail.", "The rest of the states lies in shells that aren't named, such as most elements' outer s, or in no orbital, as between the atoms. Most metals' empty p shells aren't projected on, so their neighbours' counts and shares take in part of that weight.", "The empty d shell of Ba is projected on for the shares, and not for the counts.", "The d shell of Ba is wide enough to take in part of the neighbours' states, so its weight at the Fermi level can be too high.", "These states are calculated without spin–orbit coupling, which would split Ba 5p, Sb 5p, Se 4p and Sn 5p."], "values": {"filled_shells": {"Ba 5p": {"electrons_per_atom": 6.0, "centre_eV": -13.8, "lower_mark_eV": -14.5, "upper_mark_eV": -12.9}, "Sn 5s": {"electrons_per_atom": 1.5, "centre_eV": -7.83, "lower_mark_eV": -13.9, "upper_mark_eV": -1.4}, "Sn 5p": {"electrons_per_atom": 2.1, "centre_eV": null, "lower_mark_eV": null, "upper_mark_eV": -2.0}, "Sb 5s": {"electrons_per_atom": 1.9, "centre_eV": -9.19, "lower_mark_eV": -13.3, "upper_mark_eV": -2.1}, "Sb 5p": {"electrons_per_atom": 2.5, "centre_eV": null, "lower_mark_eV": null, "upper_mark_eV": -2.5}, "Se 4p": {"electrons_per_atom": 4.9, "centre_eV": -3.18, "lower_mark_eV": -5.7, "upper_mark_eV": -1.9}}, "states_at_the_fermi_level_per_eV_per_atom": 0.17, "mean_states_per_eV_per_atom_in_ranges_from_the_fermi_level": {"−1.5 to 0 eV": 0.13, "−0.3 to 0 eV": 0.097, "0 to 0.3 eV": 0.2, "0 to 1.5 eV": 0.26}, "shares_at_the_fermi_level_percent": {"Sb 5p": 34, "Se 4p": 34, "Sn 5s": 10, "Ba 5d": 7, "Sn 5p": 5, "the rest": 10}, "states_at_the_fermi_level_per_eV_per_atom_of_its_element": {"Ba 5d": 0.056, "Sn 5s": 0.15, "Sn 5p": 0.079, "Sb 5s": 0.006, "Sb 5p": 0.53, "Se 4p": 0.11}}, "structure": {"cell": {"a": 4.647, "b": 18.718, "c": 12.581}, "sites": [["Ba", "4a", 0, 0.1148, 0], ["Ba", "4a", 0, 0.126, 0.3817], ["Sn", "4a", 0, 0.4404, 0.2368], ["Sb", "4a", 0, 0.2187, 0.665], ["Se", "4a", 0, 0.0402, 0.6462], ["Se", "4a", 0, 0.2865, 0.0279], ["Se", "4a", 0, 0.3107, 0.3238], ["Se", "4a", 0, 0.3562, 0.6883], ["Se", "4a", 0, 0.4976, 0.9196]], "relaxed_in": "r²SCAN+rVV10", "starting_structure": "a calculated one from the Alexandria database"}, "ground_state": {"method": "r²SCAN+rVV10", "program": "our DFT code", "energy_above_hull_meV_per_atom": 35, "magnetic_order": "none"}, "notes_on_the_results": {"notes": ["Part of Sn 5p lies far down, among the s bands, which pull its lower mark down to −14.0 eV, and can pull its centre too, which comes out at −5.87 eV, so neither is given as a value.", "Part of Sb 5p lies far down, among the s bands, which pull its lower mark down to −10.8 eV, and can pull its centre too, which comes out at −4.73 eV, so neither is given as a value.", "Within 1.5 eV of the Fermi level the density of states, per eV and atom and averaged over about 0.1 eV, is highest (0.80) at the upper end of that range. Within 1.5 eV of the Fermi level it is lowest (0.062) at −0.30 eV."]}, "run_times": {"this_property": ["Our DFT code, r²SCAN+rVV10 single point with density of states, 2 runs (18 atoms, 192 k-points, 1,350-point k-mesh for the density of states): 5.4 to 7.3 min each on 16 vCPUs (AMD EPYC).", "Of these, the runs added for the analysis of the shells (methods run: r²SCAN+rVV10) used 86 vCPU-minutes.", "Of these, the runs added for the analysis of the Fermi level (methods run: r²SCAN+rVV10) used 1.9 vCPU-hours.", "A calculation may also rest on runs that weren't added for it."]}}